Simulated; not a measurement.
{"material": "NiGa on InP(001)", "family": "semiconductors under one contact", "design": {"semiconductor": "InP", "face": "(001)", "contact": "NiGa"}, "name": "NiGa on InP(001)", "semiconductor": "InP", "semiconductor_face": "(001)", "contact": "NiGa", "contact_structure": "CsCl type", "contact_space_group": "Pm-3m", "spin": "none, so any magnetic order is left out", "terminating_element": null, "segregated_element": null, "method": "Periodic cells of alternating semiconductor and contact, each with two interfaces and its own orientation of the contact, which takes the strain. The learned potential PET-MAD chose each cell's endings and arrangement. Our DFT code then relaxed all but the semiconductor's middle in r²SCAN (PAW, 480 eV). A barrier joins r²SCAN's Fermi level to the bulk's HSE06 band edges through the electrostatic potential in that middle, with spin–orbit coupling in the valence edge. It and the interface energy are means of the cell's two interfaces. The interface energy is against the bulk semiconductor and the strained contact, whose strain energy is the learned potential's, at the chemical potentials given, which are in the middle of any range that is left free, and against the pure element for any added atoms. That with no reservoir has each cell at the potentials that favour it least, of those that the two crystals allow. A relaxation has settled once its forces are under 0.12 eV/Å and the next step promises under 0.03 eV, or once they are under 0.35 eV/Å and two steps have gained under 0.03 eV.", "check_against_measurements": {"summary": "The calculated electron barriers were compared with 84 published values, for cleanly laid metals and a few silicides on 16 semiconductors, and their difference between two semiconductors under one contact was 0.42 eV off (root mean square), or 0.38 eV without two partly finished cases. Diamond, SiC, GaN and ZnO were then set aside, as their barriers had been 0.6 to 1.2 eV off in separate checks of changing the contact, and on the other eleven it was 0.30 eV off, against 0.58 eV for predicting none, with barriers that were 0.16 eV too low on average, and nearly 0.4 eV on ZnS, ZnTe and CdTe. The difference between two contacts on one III–V crystal was worse than predicting none, and so was that between two nitrides or other such compounds on Si or Ge. On Ge, counting a later comparison, six of the seven contacts that were calculated under 0.35 eV measure 0.49 to 0.60. The ordered alloys, InAs, GaSb, AlSb, AlP, BP, BAs, BeTe, CdSe, the polar faces of CdS, compound contacts on any of these but Si and Ge, hole barriers, interface energies and the effect of changing the face are unchecked.", "properties": {"electron barrier": {"bar": "missed, with an error in a change of 0.42 eV, against a bar of 0.40 and 1.50 for predicting no change, once two partly finished cases are counted", "least_change_taken_as_resolved": "0.45 eV"}}, "failed": {"a barrier's change between two contacts on one III–V crystal": "an error in a change of 0.22 eV, against a bar of 0.40 and 0.17 for predicting no change", "a barrier's change between two nitrides or other such compounds on Si or Ge": "an error in a change of 0.36 eV, against a bar of 0.40 and 0.26 for predicting no change"}}, "notes": ["every interface is clean and at 0 K; the search lets the outer 3 to 4 Å of each crystal mix, which for a reactive metal can take up most or all of the contact, as that may be only 11 Å thick", "the search is short and can miss the lowest arrangement, and the barriers have no image lowering or band bending", "the k-mesh is shifted to leave out the zone's centre, so states at a band's very edge aren't sampled; a negative barrier means that the Fermi level lies in the band, and its size is rough", "VASP supplied the band edges' small steps from the k-mesh to the true extrema, and the spin–orbit shift"], "caution": "Some of these results are doubtful; see the notes after them.", "electron_barrier_eV": 0.43, "hole_barrier_eV": 0.91, "hse06_band_gap_eV": 1.34, "interface_energy_J_per_m2": 0.8, "interface_energy_with_no_reservoir_J_per_m2": 1.03, "values_are": "means over the cells", "cells_without_a_result": 0, "barrier_standard_error_eV": 0.07, "barrier_standard_error_is": "from the 0.14 eV by which such a contact's cells usually scatter", "chemical_potentials_against_the_elements_eV": {"In": -0.38, "P": -0.38, "Ni": -0.36, "Ga": -0.36}, "cells": [{"contact_face": "(100)", "contact_strains_percent": [2.6, 2.6], "area_angstrom2": 69.7, "formula": "Ga32In32Ni35P36", "electron_barrier_eV": 0.3, "hole_barrier_eV": 1.03, "interface_energy_J_per_m2": 0.62, "rough_electron_barriers_at_the_semiconductors_upper_and_lower_faces_from_the_field_in_its_middle_eV": [0.39, 0.22], "k_mesh": [4, 4, 1], "largest_force_eV_per_angstrom": 0.051, "relaxation_settled": true, "thickest_mixed_layer_angstrom": 0.0, "contact_atoms": 67, "contact_atoms_over_3.6_angstrom_from_the_semiconductors": 48, "structure_from_the_learned_potential": {"lattice_angstrom": [[8.349, 0.0, 0.0], [0.0, 8.349, 0.0], [-2.083, -2.073, 36.88]], "species": ["Ni", "Ni", "Ni", "Ni", "Ni", "Ni", "Ni", "Ni", "Ga", "Ga", "Ga", "Ga", "Ga", "Ga", "Ga", "Ga", "Ni", "Ni", "Ni", "Ni", "Ni", "Ni", "P", "P", "P", "P", "In", "In", "In", "In", "P", "P", "P", "P", "In", "In", "In", "In", "P", "P", "P", "P", "In", "In", "In", "In", "P", "P", "P", "P", "In", "In", "In", "In", "P", "P", "P", "P", "In", "In", "In", "In", "P", "P", "P", "P", "In", "In", "In", "In", "P", "P", "P", "P", "In", "In", "In", "In", "P", "P", "P", "P", "In", "In", "In", "In", "P", "P", "P", "P", "Ni", "Ni", "Ni", "Ni", "Ni", "Ga", "Ga", "Ga", "Ga", "Ga", "Ga", "Ga", "Ga", "Ni", "Ni", "Ni", "Ni", "Ni", "Ni", "Ni", "Ni", "Ga", "Ga", "Ga", "Ga", "Ga", "Ga", "Ga", "Ga", "Ni", "Ni", "Ni", "Ni", "Ni", "Ni", "Ni", "Ni", "Ga", "Ga", "Ga", "Ga", "Ga", "Ga", "Ga", "Ga"], "cartesian_positions_angstrom": [[6.26, 2.079, -15.737], [2.085, 2.077, -15.735], [6.26, 6.252, -15.713], [2.086, 6.251, -15.709], [-0.002, 4.215, -15.707], [4.176, 4.216, -15.706], [8.344, 8.292, -15.706], [4.172, 8.293, -15.706], [8.348, 2.08, -14.412], [4.174, 2.08, -14.411], [8.346, 6.255, -14.278], [4.173, 6.255, -14.278], [6.26, 8.285, -14.221], [6.261, 4.226, -14.22], [2.087, 4.226, -14.219], [2.085, 8.283, -14.22], [6.263, 2.084, -12.961], [8.347, 0.06, -12.966], [8.35, 4.098, -12.963], [4.173, 0.06, -12.966], [4.176, 4.099, -12.963], [2.089, 2.083, -12.961], [8.349, 2.078, -11.896], [4.174, 2.078, -11.896], [8.35, 6.255, -11.887], [4.176, 6.255, -11.887], [2.088, 6.258, -10.442], [6.262, 6.258, -10.441], [6.26, 2.085, -10.234], [2.086, 2.086, -10.234], [2.089, 8.301, -8.864], [2.087, 4.216, -8.862], [6.264, 8.301, -8.864], [6.262, 4.216, -8.862], [4.173, 4.182, -7.382], [4.175, 8.34, -7.384], [-0.001, 4.182, -7.382], [0.001, 8.34, -7.384], [4.176, 6.26, -5.902], [4.176, 2.085, -5.918], [0.001, 6.26, -5.903], [0.001, 2.085, -5.918], [6.262, 2.087, -4.428], [6.262, 6.262, -4.428], [2.087, 2.087, -4.428], [2.087, 6.262, -4.428], [6.262, 4.174, -2.952], [6.262, 0.0, -2.952], [2.087, 4.174, -2.952], [2.087, 0.0, -2.952], [0.0, 8.349, -1.476], [0.0, 4.174, -1.476], [4.174, 8.349, -1.476], [4.174, 4.174, -1.476], [0.0, 2.087, 0.0], [0.0, 6.262, 0.0], [4.174, 2.087, 0.0], [4.174, 6.262, 0.0], [2.087, 6.262, 1.476], [2.087, 2.087, 1.476], [6.262, 6.262, 1.476], [6.262, 2.087, 1.476], [2.087, 0.0, 2.952], [2.087, 4.174, 2.952], [6.262, 0.0, 2.952], [6.262, 4.174, 2.952], [4.174, 4.174, 4.428], [4.174, 8.349, 4.428], [0.0, 4.174, 4.428], [0.0, 0.0, 4.428], [4.175, 6.259, 5.91], [4.175, 2.088, 5.91], [0.0, 6.258, 5.903], [0.001, 2.09, 5.902], [6.265, 2.093, 7.384], [6.265, 6.256, 7.385], [2.083, 2.094, 7.384], [2.083, 6.256, 7.384], [2.056, 8.348, 8.846], [6.292, -0.001, 8.846], [6.28, 4.173, 8.871], [2.069, 4.174, 8.87], [4.174, -0.0, 10.246], [4.174, 4.176, 10.33], [8.348, 0.0, 10.396], [-0.001, 4.175, 10.404], [8.344, 2.085, 11.855], [8.345, 6.265, 11.855], [4.17, 2.077, 11.86], [4.17, 6.273, 11.861], [6.218, 6.266, 12.919], [2.122, 2.081, 12.916], [6.216, 2.078, 12.918], [2.122, 6.266, 12.917], [4.176, 0.002, 12.974], [6.273, 4.172, 14.141], [2.07, 4.174, 14.141], [2.037, 0.0, 14.203], [6.311, -0.001, 14.205], [8.344, 6.247, 14.248], [8.346, 2.102, 14.247], [4.17, 6.18, 14.309], [4.171, 2.173, 14.31], [2.057, 2.116, 15.652], [6.289, 2.114, 15.652], [2.053, 6.238, 15.652], [6.285, 6.235, 15.652], [0.002, 0.001, 15.675], [4.176, 0.003, 15.667], [8.348, 4.175, 15.691], [4.173, 4.176, 15.74], [-0.002, 6.264, 17.049], [6.271, 4.177, 17.029], [0.0, 2.09, 17.049], [6.262, 0.002, 17.012], [4.173, 6.278, 17.039], [2.078, 4.179, 17.029], [4.175, 2.078, 17.039], [2.091, 0.004, 17.012], [6.262, 6.27, 18.416], [4.174, 4.178, 18.419], [6.264, 2.086, 18.417], [4.175, 0.004, 18.413], [2.087, 6.272, 18.416], [0.0, 4.177, 18.431], [2.089, 2.087, 18.416], [0.001, 0.003, 18.427], [0.001, 6.264, 19.816], [6.262, 4.18, 19.78], [0.003, 2.093, 19.816], [6.262, 0.005, 19.787], [4.175, 6.265, 19.81], [2.09, 4.181, 19.78], [4.177, 2.095, 19.81], [2.09, 0.006, 19.787]]}, "structure_relaxed_in_r2scan": {"lattice_angstrom": [[8.349, 0.0, 0.0], [0.0, 8.349, 0.0], [-2.085, -2.076, 36.835]], "species": ["Ni", "Ni", "Ni", "Ni", "Ni", "Ni", "Ni", "Ni", "Ga", "Ga", "Ga", "Ga", "Ga", "Ga", "Ga", "Ga", "Ni", "Ni", "Ni", "Ni", "Ni", "Ni", "P", "P", "P", "P", "In", "In", "In", "In", "P", "P", "P", "P", "In", "In", "In", "In", "P", "P", "P", "P", "In", "In", "In", "In", "P", "P", "P", "P", "In", "In", "In", "In", "P", "P", "P", "P", "In", "In", "In", "In", "P", "P", "P", "P", "In", "In", "In", "In", "P", "P", "P", "P", "In", "In", "In", "In", "P", "P", "P", "P", "In", "In", "In", "In", "P", "P", "P", "P", "Ni", "Ni", "Ni", "Ni", "Ni", "Ga", "Ga", "Ga", "Ga", "Ga", "Ga", "Ga", "Ga", "Ni", "Ni", "Ni", "Ni", "Ni", "Ni", "Ni", "Ni", "Ga", "Ga", "Ga", "Ga", "Ga", "Ga", "Ga", "Ga", "Ni", "Ni", "Ni", "Ni", "Ni", "Ni", "Ni", "Ni", "Ga", "Ga", "Ga", "Ga", "Ga", "Ga", "Ga", "Ga"], "cartesian_positions_angstrom": [[6.261, 2.08, -15.742], [2.087, 2.078, -15.744], [6.26, 6.254, -15.705], [2.086, 6.253, -15.708], [-0.002, 4.208, -15.725], [4.175, 4.209, -15.725], [8.345, 8.299, -15.725], [4.173, 8.3, -15.725], [8.348, 2.079, -14.398], [4.175, 2.08, -14.398], [8.347, 6.254, -14.307], [4.174, 6.254, -14.307], [6.261, 8.289, -14.167], [6.262, 4.221, -14.167], [2.087, 4.219, -14.168], [2.086, 8.289, -14.168], [6.262, 2.081, -12.934], [8.348, 0.015, -12.937], [8.349, 4.143, -12.938], [4.174, 0.015, -12.937], [4.174, 4.143, -12.938], [2.087, 2.08, -12.937], [8.35, 2.078, -11.912], [4.173, 2.079, -11.912], [8.35, 6.253, -11.905], [4.173, 6.253, -11.905], [2.087, 6.257, -10.461], [6.262, 6.257, -10.464], [6.261, 2.084, -10.251], [2.087, 2.084, -10.25], [2.088, 8.3, -8.879], [2.087, 4.216, -8.878], [6.262, 8.299, -8.88], [6.262, 4.217, -8.879], [4.174, 4.179, -7.393], [4.175, 8.34, -7.394], [-0.0, 4.179, -7.393], [0.0, 8.34, -7.394], [4.174, 6.26, -5.907], [4.174, 2.085, -5.918], [-0.0, 6.26, -5.907], [-0.0, 2.085, -5.918], [6.262, 2.087, -4.428], [6.262, 6.262, -4.428], [2.087, 2.087, -4.428], [2.087, 6.262, -4.428], [6.262, 4.174, -2.952], [6.262, 0.0, -2.952], [2.087, 4.174, -2.952], [2.087, 0.0, -2.952], [0.0, 8.349, -1.476], [0.0, 4.174, -1.476], [4.174, 8.349, -1.476], [4.174, 4.174, -1.476], [0.0, 2.087, 0.0], [0.0, 6.262, 0.0], [4.174, 2.087, 0.0], [4.174, 6.262, 0.0], [2.087, 6.262, 1.476], [2.087, 2.087, 1.476], [6.262, 6.262, 1.476], [6.262, 2.087, 1.476], [2.087, 0.0, 2.952], [2.087, 4.174, 2.952], [6.262, 0.0, 2.952], [6.262, 4.174, 2.952], [4.174, 4.174, 4.428], [4.174, 8.349, 4.428], [0.0, 4.174, 4.428], [0.0, 0.0, 4.428], [4.175, 6.262, 5.913], [4.175, 2.088, 5.913], [0.0, 6.262, 5.906], [0.0, 2.088, 5.906], [6.266, 2.093, 7.396], [6.266, 6.256, 7.396], [2.084, 2.093, 7.396], [2.084, 6.256, 7.396], [2.056, 8.349, 8.871], [6.294, -0.0, 8.871], [6.282, 4.174, 8.884], [2.068, 4.175, 8.884], [4.175, 0.001, 10.278], [4.175, 4.176, 10.339], [8.35, 0.0, 10.428], [0.001, 4.175, 10.42], [8.347, 2.09, 11.876], [8.348, 6.26, 11.877], [4.173, 2.101, 11.882], [4.173, 6.25, 11.882], [6.237, 6.268, 12.902], [2.109, 2.083, 12.903], [6.237, 2.083, 12.903], [2.11, 6.268, 12.903], [4.176, 0.001, 12.956], [6.26, 4.176, 14.094], [2.088, 4.176, 14.094], [2.033, 0.002, 14.153], [6.318, 0.001, 14.153], [8.348, 6.255, 14.276], [8.349, 2.097, 14.276], [4.173, 6.192, 14.318], [4.174, 2.161, 14.318], [2.061, 2.118, 15.684], [6.289, 2.116, 15.684], [2.059, 6.237, 15.684], [6.287, 6.235, 15.684], [0.001, 0.001, 15.672], [4.176, 0.003, 15.673], [8.348, 4.176, 15.692], [4.174, 4.177, 15.737], [-0.001, 6.262, 17.037], [6.268, 4.176, 17.004], [0.001, 2.09, 17.037], [6.259, 0.002, 16.987], [4.173, 6.272, 17.028], [2.08, 4.178, 17.004], [4.175, 2.082, 17.028], [2.092, 0.003, 16.987], [6.261, 6.267, 18.398], [4.175, 4.178, 18.411], [6.264, 2.087, 18.398], [4.176, 0.003, 18.393], [2.085, 6.268, 18.398], [0.0, 4.176, 18.416], [2.088, 2.088, 18.398], [0.002, 0.002, 18.389], [-0.0, 6.266, 19.801], [6.261, 4.177, 19.758], [0.001, 2.087, 19.801], [6.263, 0.002, 19.762], [4.174, 6.264, 19.795], [2.089, 4.178, 19.758], [4.176, 2.092, 19.795], [2.088, 0.003, 19.762]]}}, {"contact_face": "(110)", "contact_strains_percent": [2.6, -3.3], "area_angstrom2": 69.7, "formula": "Ga42In36Ni43P38", "electron_barrier_eV": 0.46, "hole_barrier_eV": 0.88, "interface_energy_J_per_m2": 0.7, "rough_electron_barriers_at_the_semiconductors_upper_and_lower_faces_from_the_field_in_its_middle_eV": [0.54, 0.38], "k_mesh": [4, 4, 1], "largest_force_eV_per_angstrom": 0.107, "relaxation_settled": true, "thickest_mixed_layer_angstrom": 0.0, "contact_atoms": 85, "contact_atoms_over_3.6_angstrom_from_the_semiconductors": 59, "structure_from_the_learned_potential": {"lattice_angstrom": [[8.349, 0.0, 0.0], [0.0, 8.349, 0.0], [2.154, 2.796, 42.038]], "species": ["Ga", "Ga", "Ga", "Ga", "Ni", "Ni", "Ga", "Ga", "Ni", "Ni", "Ni", "Ni", "Ni", "Ni", "Ni", "Ga", "Ni", "Ga", "Ga", "Ga", "Ga", "Ga", "Ni", "Ni", "Ni", "P", "P", "P", "P", "In", "In", "In", "In", "P", "P", "P", "P", "In", "In", "In", "In", "P", "P", "P", "P", "In", "In", "In", "In", "P", "P", "P", "P", "In", "In", "In", "In", "P", "P", "P", "P", "In", "In", "In", "In", "P", "P", "P", "P", "In", "In", "In", "In", "P", "P", "P", "P", "In", "In", "In", "In", "P", "P", "P", "P", "In", "In", "In", "In", "P", "P", "P", "P", "In", "In", "In", "In", "P", "P", "Ni", "Ni", "Ga", "Ga", "Ga", "Ga", "Ga", "Ga", "Ni", "Ni", "Ni", "Ni", "Ni", "Ni", "Ni", "Ni", "Ni", "Ni", "Ga", "Ga", "Ga", "Ga", "Ga", "Ga", "Ni", "Ga", "Ni", "Ga", "Ni", "Ga", "Ni", "Ga", "Ni", "Ga", "Ni", "Ga", "Ni", "Ga", "Ni", "Ga", "Ni", "Ga", "Ni", "Ga", "Ni", "Ga", "Ni", "Ga", "Ni", "Ga", "Ni", "Ga", "Ni", "Ga", "Ni", "Ga", "Ni", "Ga", "Ni", "Ga"], "cartesian_positions_angstrom": [[8.337, 1.327, -16.058], [8.336, 7.0, -16.054], [4.161, 1.369, -15.959], [4.16, 6.958, -15.955], [2.114, 8.336, -16.196], [6.209, 8.336, -16.196], [4.161, 4.164, -15.934], [8.334, 4.163, -15.932], [2.068, 2.752, -15.88], [6.251, 2.75, -15.882], [2.066, 5.575, -15.881], [6.251, 5.576, -15.882], [8.328, 2.498, -14.02], [8.334, 5.828, -14.018], [4.152, 2.739, -13.883], [2.082, 1.256, -13.954], [4.161, 5.588, -13.88], [2.085, 7.072, -13.954], [6.228, 1.255, -13.952], [6.233, 7.071, -13.952], [6.323, 4.163, -13.749], [1.994, 4.164, -13.745], [4.152, 8.341, -13.138], [8.324, 8.339, -13.048], [8.333, 4.162, -12.226], [4.178, 1.812, -11.904], [4.17, 6.522, -11.903], [0.005, 1.935, -11.864], [8.346, 6.393, -11.862], [2.114, 2.044, -10.357], [6.242, 2.048, -10.36], [2.106, 6.291, -10.358], [6.237, 6.295, -10.358], [2.1, 4.168, -8.907], [6.248, 4.171, -8.908], [2.087, 8.342, -8.821], [6.265, 8.346, -8.822], [4.173, 4.173, -7.397], [4.176, 8.348, -7.358], [-0.002, 4.173, -7.422], [0.0, 8.348, -7.355], [4.176, 6.252, -5.904], [4.175, 2.093, -5.904], [0.001, 6.246, -5.911], [0.001, 2.099, -5.91], [6.262, 2.087, -4.428], [6.262, 6.262, -4.428], [2.087, 2.087, -4.428], [2.087, 6.262, -4.428], [6.262, 4.174, -2.952], [6.262, 0.0, -2.952], [2.087, 4.174, -2.952], [2.087, 0.0, -2.952], [0.0, 8.349, -1.476], [0.0, 4.174, -1.476], [4.174, 8.349, -1.476], [4.174, 4.174, -1.476], [0.0, 2.087, 0.0], [0.0, 6.262, 0.0], [4.174, 2.087, 0.0], [4.174, 6.262, 0.0], [2.087, 6.262, 1.476], [2.087, 2.087, 1.476], [6.262, 6.262, 1.476], [6.262, 2.087, 1.476], [2.087, 0.0, 2.952], [2.087, 4.174, 2.952], [6.262, 0.0, 2.952], [6.262, 4.174, 2.952], [4.174, 4.174, 4.428], [4.174, 8.349, 4.428], [0.0, 4.174, 4.428], [0.0, 0.0, 4.428], [4.173, 6.246, 5.905], [4.173, 2.101, 5.907], [-0.001, 6.246, 5.906], [-0.001, 2.101, 5.908], [6.258, 2.137, 7.384], [6.259, 6.215, 7.381], [2.085, 2.137, 7.385], [2.085, 6.216, 7.382], [2.098, 8.348, 8.768], [6.271, 8.348, 8.765], [2.073, 4.177, 8.952], [6.249, 4.177, 8.95], [0.01, 8.35, 10.204], [4.186, 8.351, 10.207], [4.158, 4.177, 10.476], [8.331, 4.176, 10.478], [8.323, 1.974, 11.803], [4.151, 1.977, 11.805], [8.322, 6.378, 11.802], [4.15, 6.375, 11.804], [2.047, 1.633, 13.278], [2.046, 6.726, 13.28], [6.222, 1.64, 13.285], [6.221, 6.719, 13.287], [6.68, 4.178, 14.118], [2.473, 4.178, 14.124], [6.254, 0.004, 15.419], [2.078, 0.004, 15.42], [0.128, 4.175, 15.591], [4.272, 4.175, 15.6], [4.154, 1.334, 15.714], [4.152, 7.019, 15.715], [8.321, 1.336, 15.714], [8.319, 7.018, 15.716], [6.19, 2.668, 15.768], [6.185, 5.684, 15.77], [2.02, 5.717, 15.762], [2.024, 2.636, 15.759], [0.04, 5.551, 17.71], [0.039, 2.799, 17.711], [4.209, 2.795, 17.718], [4.21, 5.555, 17.717], [0.033, 8.352, 17.882], [4.218, 8.352, 17.884], [6.299, 1.359, 17.77], [6.299, 6.994, 17.771], [2.142, 4.174, 17.752], [2.124, 1.352, 17.764], [2.124, 7.001, 17.766], [6.316, 4.174, 17.774], [6.32, 0.006, 19.844], [0.058, 6.927, 19.833], [2.144, 0.006, 19.829], [4.235, 6.928, 19.836], [6.324, 2.795, 19.869], [0.058, 1.424, 19.844], [2.15, 2.795, 19.843], [4.234, 1.423, 19.847], [6.324, 5.552, 19.865], [0.063, 4.175, 19.818], [2.15, 5.552, 19.84], [4.239, 4.175, 19.821], [4.23, -0.015, 21.89], [6.316, 6.962, 21.903], [0.052, -0.015, 21.888], [2.141, 6.96, 21.875], [4.228, 2.79, 21.914], [6.316, 1.389, 21.919], [0.051, 2.79, 21.913], [2.142, 1.388, 21.892], [4.229, 5.58, 21.904], [6.316, 4.178, 21.926], [0.05, 5.58, 21.902], [2.141, 4.18, 21.896], [2.141, -0.037, 23.928], [4.228, 6.961, 24.046], [6.316, -0.032, 23.97], [0.056, 6.961, 24.045], [2.138, 2.782, 23.936], [4.23, 1.339, 23.94], [6.312, 2.781, 23.987], [0.052, 1.34, 23.939], [2.14, 5.61, 23.924], [4.229, 4.23, 23.947], [6.315, 5.607, 23.968], [0.052, 4.229, 23.946]]}, "structure_relaxed_in_r2scan": {"lattice_angstrom": [[8.349, 0.0, 0.0], [0.0, 8.349, 0.0], [2.154, 2.781, 42.029]], "species": ["Ga", "Ga", "Ga", "Ga", "Ni", "Ni", "Ga", "Ga", "Ni", "Ni", "Ni", "Ni", "Ni", "Ni", "Ni", "Ga", "Ni", "Ga", "Ga", "Ga", "Ga", "Ga", "Ni", "Ni", "Ni", "P", "P", "P", "P", "In", "In", "In", "In", "P", "P", "P", "P", "In", "In", "In", "In", "P", "P", "P", "P", "In", "In", "In", "In", "P", "P", "P", "P", "In", "In", "In", "In", "P", "P", "P", "P", "In", "In", "In", "In", "P", "P", "P", "P", "In", "In", "In", "In", "P", "P", "P", "P", "In", "In", "In", "In", "P", "P", "P", "P", "In", "In", "In", "In", "P", "P", "P", "P", "In", "In", "In", "In", "P", "P", "Ni", "Ni", "Ga", "Ga", "Ga", "Ga", "Ga", "Ga", "Ni", "Ni", "Ni", "Ni", "Ni", "Ni", "Ni", "Ni", "Ni", "Ni", "Ga", "Ga", "Ga", "Ga", "Ga", "Ga", "Ni", "Ga", "Ni", "Ga", "Ni", "Ga", "Ni", "Ga", "Ni", "Ga", "Ni", "Ga", "Ni", "Ga", "Ni", "Ga", "Ni", "Ga", "Ni", "Ga", "Ni", "Ga", "Ni", "Ga", "Ni", "Ga", "Ni", "Ga", "Ni", "Ga", "Ni", "Ga", "Ni", "Ga", "Ni", "Ga"], "cartesian_positions_angstrom": [[8.343, 1.354, -16.09], [8.343, 6.985, -16.101], [4.167, 1.382, -15.977], [4.168, 6.962, -15.976], [2.123, 8.343, -16.195], [6.215, 8.344, -16.194], [4.167, 4.174, -15.948], [8.342, 4.174, -15.928], [2.086, 2.773, -15.9], [6.25, 2.773, -15.902], [2.084, 5.575, -15.881], [6.25, 5.574, -15.883], [8.342, 2.47, -14.027], [8.342, 5.867, -14.038], [4.168, 2.743, -13.89], [2.098, 1.259, -13.99], [4.169, 5.608, -13.9], [2.092, 7.09, -13.986], [6.241, 1.259, -13.99], [6.244, 7.09, -13.987], [6.334, 4.172, -13.801], [2.003, 4.172, -13.801], [4.173, 8.344, -13.117], [8.35, 8.349, -12.988], [8.346, 4.172, -12.288], [4.173, 1.817, -11.906], [4.172, 6.522, -11.91], [-0.003, 1.962, -11.848], [8.345, 6.386, -11.86], [2.114, 2.046, -10.348], [6.233, 2.046, -10.348], [2.112, 6.293, -10.355], [6.232, 6.295, -10.354], [2.11, 4.172, -8.902], [6.238, 4.173, -8.902], [2.087, 8.343, -8.825], [6.26, 8.344, -8.824], [4.174, 4.173, -7.385], [4.174, 8.346, -7.356], [-0.0, 4.172, -7.428], [0.0, 8.346, -7.354], [4.174, 6.251, -5.899], [4.174, 2.094, -5.9], [-0.001, 6.241, -5.912], [-0.001, 2.104, -5.913], [6.262, 2.087, -4.428], [6.262, 6.262, -4.428], [2.087, 2.087, -4.428], [2.087, 6.262, -4.428], [6.262, 4.174, -2.952], [6.262, 0.0, -2.952], [2.087, 4.174, -2.952], [2.087, 0.0, -2.952], [0.0, 8.349, -1.476], [0.0, 4.174, -1.476], [4.174, 8.349, -1.476], [4.174, 4.174, -1.476], [0.0, 2.087, 0.0], [0.0, 6.262, 0.0], [4.174, 2.087, 0.0], [4.174, 6.262, 0.0], [2.087, 6.262, 1.476], [2.087, 2.087, 1.476], [6.262, 6.262, 1.476], [6.262, 2.087, 1.476], [2.087, 0.0, 2.952], [2.087, 4.174, 2.952], [6.262, 0.0, 2.952], [6.262, 4.174, 2.952], [4.174, 4.174, 4.428], [4.174, 8.349, 4.428], [0.0, 4.174, 4.428], [0.0, 0.0, 4.428], [4.172, 6.249, 5.905], [4.173, 2.101, 5.905], [-0.002, 6.249, 5.905], [-0.002, 2.101, 5.904], [6.26, 2.129, 7.385], [6.26, 6.221, 7.386], [2.085, 2.128, 7.386], [2.085, 6.221, 7.387], [2.096, 8.35, 8.779], [6.272, 8.35, 8.777], [2.076, 4.174, 8.943], [6.251, 4.174, 8.943], [0.011, 8.35, 10.225], [4.188, 8.35, 10.222], [4.162, 4.176, 10.464], [8.336, 4.176, 10.464], [8.328, 1.981, 11.817], [4.156, 1.978, 11.813], [8.328, 6.369, 11.812], [4.156, 6.372, 11.81], [2.055, 1.615, 13.29], [2.054, 6.733, 13.285], [6.229, 1.619, 13.292], [6.229, 6.729, 13.288], [6.633, 4.18, 14.153], [2.51, 4.181, 14.124], [6.24, 0.001, 15.418], [2.069, -0.001, 15.425], [0.095, 4.176, 15.624], [4.292, 4.176, 15.621], [4.141, 1.322, 15.743], [4.142, 7.029, 15.75], [8.315, 1.32, 15.745], [8.315, 7.031, 15.753], [6.182, 2.622, 15.754], [6.184, 5.733, 15.76], [2.002, 5.706, 15.74], [1.999, 2.649, 15.733], [0.056, 5.57, 17.753], [0.054, 2.782, 17.74], [4.234, 2.785, 17.738], [4.231, 5.568, 17.751], [0.072, 8.355, 17.917], [4.236, 8.355, 17.913], [6.315, 1.343, 17.777], [6.314, 7.007, 17.786], [2.158, 4.175, 17.722], [2.14, 1.349, 17.748], [2.139, 7.003, 17.759], [6.333, 4.177, 17.723], [6.316, 0.01, 19.896], [0.056, 6.914, 19.843], [2.142, 0.016, 19.856], [4.236, 6.914, 19.842], [6.327, 2.806, 19.813], [0.056, 1.443, 19.872], [2.154, 2.8, 19.773], [4.237, 1.443, 19.871], [6.327, 5.534, 19.825], [0.063, 4.165, 19.849], [2.153, 5.534, 19.792], [4.24, 4.165, 19.849], [4.208, -0.027, 21.853], [6.306, 6.944, 21.902], [0.045, -0.027, 21.855], [2.131, 6.94, 21.842], [4.225, 2.796, 21.973], [6.307, 1.403, 21.912], [0.036, 2.796, 21.972], [2.133, 1.414, 21.87], [4.214, 5.584, 21.922], [6.306, 4.178, 21.902], [0.044, 5.584, 21.921], [2.132, 4.17, 21.862], [2.142, -0.044, 23.858], [4.228, 6.964, 24.039], [6.319, -0.031, 23.951], [0.061, 6.964, 24.038], [2.145, 2.778, 23.921], [4.232, 1.325, 23.937], [6.32, 2.775, 23.966], [0.055, 1.326, 23.937], [2.146, 5.615, 23.894], [4.232, 4.233, 23.952], [6.321, 5.602, 23.963], [0.057, 4.232, 23.951]]}}, {"contact_face": "(110)", "contact_strains_percent": [2.6, -3.3], "area_angstrom2": 69.7, "formula": "Ga41In32Ni41P35", "electron_barrier_eV": 0.43, "hole_barrier_eV": 0.91, "interface_energy_J_per_m2": 0.9, "rough_electron_barriers_at_the_semiconductors_upper_and_lower_faces_from_the_field_in_its_middle_eV": [0.37, 0.49], "k_mesh": [4, 2, 1], "largest_force_eV_per_angstrom": 0.063, "relaxation_settled": true, "thickest_mixed_layer_angstrom": 1.3, "contact_atoms": 82, "contact_atoms_over_3.6_angstrom_from_the_semiconductors": 56, "structure_from_the_learned_potential": {"lattice_angstrom": [[4.174, 4.174, 0.0], [-8.349, 8.349, 0.0], [1.381, -1.947, 38.781]], "species": ["Ga", "Ga", "Ga", "Ga", "Ga", "Ga", "Ni", "Ni", "Ni", "Ni", "Ni", "Ni", "Ni", "Ni", "P", "Ni", "Ga", "Ga", "Ga", "Ga", "Ga", "Ni", "Ni", "P", "P", "P", "In", "In", "In", "In", "P", "P", "P", "P", "In", "In", "In", "In", "P", "P", "P", "P", "In", "In", "In", "In", "P", "P", "P", "P", "In", "In", "In", "In", "P", "P", "P", "P", "In", "In", "In", "In", "P", "P", "P", "P", "In", "In", "In", "In", "P", "P", "P", "P", "In", "In", "In", "In", "P", "P", "P", "P", "In", "In", "In", "In", "P", "P", "P", "Ga", "Ni", "Ni", "Ga", "Ga", "Ga", "Ga", "Ga", "Ni", "Ni", "Ni", "Ni", "Ni", "Ni", "Ni", "Ni", "Ni", "Ni", "Ga", "Ga", "Ga", "Ga", "Ga", "Ga", "Ni", "Ga", "Ni", "Ga", "Ni", "Ga", "Ni", "Ga", "Ni", "Ga", "Ni", "Ga", "Ni", "Ga", "Ni", "Ga", "Ni", "Ga", "Ni", "Ga", "Ni", "Ga", "Ni", "Ga", "Ni", "Ga", "Ni", "Ga", "Ni", "Ga", "Ni", "Ga", "Ni", "Ga", "Ni", "Ga"], "cartesian_positions_angstrom": [[-5.651, 8.197, -15.297], [-0.02, 2.657, -15.41], [2.041, 4.734, -15.39], [-2.797, 5.423, -15.294], [-3.451, 10.37, -15.229], [-0.678, 7.532, -15.251], [-2.451, 2.978, -15.406], [-8.076, 8.582, -15.33], [-0.393, 5.098, -15.398], [-5.887, 10.652, -15.289], [-3.065, 7.898, -15.207], [-5.192, 5.8, -15.166], [-4.54, 9.154, -13.404], [0.921, 3.73, -13.481], [-4.186, 6.996, -13.416], [-1.135, 1.716, -13.334], [0.637, 6.09, -13.358], [-6.961, 9.502, -13.316], [-1.604, 4.12, -13.301], [3.391, 3.484, -13.242], [-2.086, 8.978, -13.151], [-1.959, 6.482, -13.136], [-4.167, 5.322, -12.112], [0.284, 2.563, -11.72], [-4.053, 10.409, -11.637], [-0.296, 7.345, -11.628], [2.028, 6.274, -10.531], [-2.42, 6.258, -10.4], [-5.901, 6.173, -10.355], [-6.091, 10.362, -10.105], [-2.072, 4.158, -8.935], [2.102, 4.258, -8.898], [-6.223, 8.227, -8.794], [-2.166, 8.308, -8.824], [4.169, 4.204, -7.383], [-0.012, 4.204, -7.426], [-0.002, 8.297, -7.444], [-4.164, 8.345, -7.284], [0.011, 2.118, -5.922], [0.004, 6.254, -5.908], [-4.174, 6.205, -5.906], [-4.186, 10.47, -5.89], [-2.087, 10.436, -4.428], [-6.262, 10.436, -4.428], [2.087, 6.262, -4.428], [-2.087, 6.262, -4.428], [-6.262, 8.349, -2.952], [2.087, 4.174, -2.952], [-2.087, 4.174, -2.952], [-2.087, 8.349, -2.952], [0.0, 8.349, -1.476], [-4.174, 8.349, -1.476], [4.174, 4.174, -1.476], [0.0, 4.174, -1.476], [-4.174, 6.262, 0.0], [-4.174, 10.436, 0.0], [0.0, 2.087, 0.0], [0.0, 6.262, 0.0], [2.087, 6.262, 1.476], [-2.087, 6.262, 1.476], [-2.087, 10.436, 1.476], [2.087, 2.087, 1.476], [-2.087, 4.174, 2.952], [-2.087, 8.349, 2.952], [-6.262, 8.349, 2.952], [2.087, 4.174, 2.952], [4.174, 4.174, 4.428], [0.0, 4.174, 4.428], [0.0, 8.349, 4.428], [-4.174, 8.349, 4.428], [-0.0, 2.087, 5.928], [0.006, 6.265, 5.895], [-4.173, 6.261, 5.92], [-4.181, 10.432, 5.895], [-2.108, 10.467, 7.363], [2.107, 2.134, 7.4], [2.065, 6.221, 7.4], [-2.066, 6.229, 7.366], [-2.084, 8.348, 8.823], [-6.328, 8.366, 8.849], [-2.024, 4.157, 8.858], [2.082, 4.177, 8.936], [-4.197, 8.413, 10.226], [0.019, 8.279, 10.24], [0.014, 0.44, 10.424], [-0.02, 3.728, 10.434], [0.559, 6.115, 11.64], [-4.727, 10.576, 11.62], [-4.17, 6.261, 11.791], [-0.008, 2.087, 12.876], [-3.858, 12.231, 13.08], [-0.321, 4.465, 13.105], [-5.641, 7.659, 13.304], [-0.787, 7.023, 13.341], [-3.381, 9.661, 13.311], [-2.709, 4.858, 13.338], [2.083, 4.176, 13.3], [-2.354, 2.452, 13.404], [-6.002, 10.072, 13.369], [-5.202, 5.245, 13.578], [-3.143, 7.265, 13.579], [-1.06, 1.065, 15.281], [1.045, 3.106, 15.272], [-4.549, 8.706, 15.367], [0.364, 7.989, 15.408], [-2.454, 10.781, 15.394], [-1.736, 5.918, 15.442], [-1.349, 3.5, 15.316], [-7.015, 9.026, 15.273], [-4.855, 11.14, 15.276], [0.666, 5.555, 15.314], [-2.091, 8.349, 15.49], [-4.18, 6.26, 15.518], [-3.135, 7.317, 17.51], [-3.496, 9.748, 17.402], [-0.356, 4.526, 17.352], [-0.695, 6.96, 17.449], [-5.924, 10.087, 17.318], [2.076, 4.18, 17.293], [-1.058, 9.387, 17.512], [-5.583, 7.659, 17.394], [1.724, 6.616, 17.381], [-2.788, 4.867, 17.443], [-3.841, 12.182, 17.292], [-0.014, 2.092, 17.306], [-1.751, 5.915, 19.481], [-2.105, 8.352, 19.499], [1.029, 3.141, 19.308], [0.678, 5.574, 19.413], [-4.552, 8.709, 19.406], [-4.883, 11.149, 19.336], [0.338, 8.009, 19.488], [-4.183, 6.274, 19.489], [3.108, 5.228, 19.326], [-1.402, 3.488, 19.409], [-2.448, 10.797, 19.434], [-6.988, 9.05, 19.342], [-0.37, 4.541, 21.452], [-0.708, 6.976, 21.515], [-5.937, 10.106, 21.318], [2.05, 4.19, 21.363], [-3.144, 7.313, 21.519], [-3.51, 9.738, 21.432], [1.715, 6.636, 21.453], [-2.792, 4.889, 21.512], [-3.862, 12.175, 21.373], [-0.022, 2.1, 21.362], [-1.061, 9.412, 21.491], [-5.585, 7.682, 21.442]]}, "structure_relaxed_in_r2scan": {"lattice_angstrom": [[4.174, 4.174, 0.0], [-8.349, 8.349, 0.0], [1.424, -1.982, 38.714]], "species": ["Ga", "Ga", "Ga", "Ga", "Ga", "Ga", "Ni", "Ni", "Ni", "Ni", "Ni", "Ni", "Ni", "Ni", "P", "Ni", "Ga", "Ga", "Ga", "Ga", "Ga", "Ni", "Ni", "P", "P", "P", "In", "In", "In", "In", "P", "P", "P", "P", "In", "In", "In", "In", "P", "P", "P", "P", "In", "In", "In", "In", "P", "P", "P", "P", "In", "In", "In", "In", "P", "P", "P", "P", "In", "In", "In", "In", "P", "P", "P", "P", "In", "In", "In", "In", "P", "P", "P", "P", "In", "In", "In", "In", "P", "P", "P", "P", "In", "In", "In", "In", "P", "P", "P", "Ga", "Ni", "Ni", "Ga", "Ga", "Ga", "Ga", "Ga", "Ni", "Ni", "Ni", "Ni", "Ni", "Ni", "Ni", "Ni", "Ni", "Ni", "Ga", "Ga", "Ga", "Ga", "Ga", "Ga", "Ni", "Ga", "Ni", "Ga", "Ni", "Ga", "Ni", "Ga", "Ni", "Ga", "Ni", "Ga", "Ni", "Ga", "Ni", "Ga", "Ni", "Ga", "Ni", "Ga", "Ni", "Ga", "Ni", "Ga", "Ni", "Ga", "Ni", "Ga", "Ni", "Ga", "Ni", "Ga", "Ni", "Ga", "Ni", "Ga"], "cartesian_positions_angstrom": [[-5.667, 8.203, -15.268], [-0.028, 2.658, -15.371], [2.028, 4.758, -15.345], [-2.811, 5.442, -15.262], [-3.464, 10.371, -15.22], [-0.69, 7.529, -15.251], [-2.448, 3.017, -15.372], [-8.085, 8.58, -15.317], [-0.413, 5.086, -15.411], [-5.896, 10.654, -15.26], [-3.077, 7.899, -15.169], [-5.196, 5.802, -15.09], [-4.533, 9.15, -13.386], [0.897, 3.748, -13.465], [-4.194, 6.994, -13.421], [-1.165, 1.753, -13.282], [0.618, 6.103, -13.369], [-6.97, 9.483, -13.304], [-1.604, 4.148, -13.295], [3.369, 3.509, -13.247], [-2.103, 8.996, -13.134], [-1.946, 6.515, -13.091], [-4.15, 5.315, -12.126], [0.31, 2.54, -11.71], [-4.024, 10.461, -11.646], [-0.308, 7.35, -11.626], [2.067, 6.242, -10.573], [-2.416, 6.248, -10.389], [-5.886, 6.197, -10.372], [-6.059, 10.359, -10.111], [-2.072, 4.132, -8.954], [2.113, 4.253, -8.903], [-6.213, 8.233, -8.796], [-2.167, 8.318, -8.837], [4.174, 4.204, -7.384], [-0.007, 4.196, -7.439], [-0.002, 8.289, -7.456], [-4.162, 8.35, -7.289], [0.012, 2.12, -5.92], [0.002, 6.249, -5.913], [-4.172, 6.202, -5.91], [-4.184, 10.471, -5.887], [-2.087, 10.436, -4.428], [-6.262, 10.436, -4.428], [2.087, 6.262, -4.428], [-2.087, 6.262, -4.428], [-6.262, 8.349, -2.952], [2.087, 4.174, -2.952], [-2.087, 4.174, -2.952], [-2.087, 8.349, -2.952], [0.0, 8.349, -1.476], [-4.174, 8.349, -1.476], [4.174, 4.174, -1.476], [0.0, 4.174, -1.476], [-4.174, 6.262, 0.0], [-4.174, 10.436, 0.0], [0.0, 2.087, 0.0], [0.0, 6.262, 0.0], [2.087, 6.262, 1.476], [-2.087, 6.262, 1.476], [-2.087, 10.436, 1.476], [2.087, 2.087, 1.476], [-2.087, 4.174, 2.952], [-2.087, 8.349, 2.952], [-6.262, 8.349, 2.952], [2.087, 4.174, 2.952], [4.174, 4.174, 4.428], [0.0, 4.174, 4.428], [0.0, 8.349, 4.428], [-4.174, 8.349, 4.428], [-0.002, 2.087, 5.928], [0.002, 6.262, 5.901], [-4.175, 6.262, 5.924], [-4.18, 10.435, 5.9], [-2.106, 10.462, 7.383], [2.108, 2.131, 7.41], [2.062, 6.218, 7.412], [-2.071, 6.231, 7.386], [-2.085, 8.347, 8.847], [-6.326, 8.375, 8.863], [-2.034, 4.146, 8.871], [2.082, 4.174, 8.956], [-4.199, 8.402, 10.251], [0.017, 8.287, 10.273], [0.018, 0.422, 10.456], [-0.027, 3.746, 10.459], [0.512, 6.124, 11.672], [-4.684, 10.557, 11.649], [-4.178, 6.268, 11.792], [-0.013, 2.085, 12.89], [-3.879, 12.226, 13.053], [-0.32, 4.462, 13.06], [-5.661, 7.673, 13.319], [-0.815, 7.03, 13.383], [-3.363, 9.66, 13.358], [-2.699, 4.854, 13.339], [2.077, 4.186, 13.294], [-2.347, 2.449, 13.393], [-6.017, 10.094, 13.362], [-5.176, 5.272, 13.587], [-3.179, 7.244, 13.594], [-1.061, 1.078, 15.258], [1.041, 3.102, 15.245], [-4.565, 8.704, 15.369], [0.372, 8.003, 15.4], [-2.443, 10.784, 15.43], [-1.759, 5.925, 15.48], [-1.344, 3.516, 15.279], [-7.025, 9.022, 15.244], [-4.851, 11.143, 15.264], [0.653, 5.563, 15.288], [-2.096, 8.352, 15.475], [-4.184, 6.262, 15.542], [-3.107, 7.343, 17.485], [-3.51, 9.755, 17.406], [-0.366, 4.527, 17.282], [-0.68, 6.96, 17.455], [-5.935, 10.074, 17.252], [2.073, 4.18, 17.276], [-1.088, 9.363, 17.479], [-5.574, 7.656, 17.409], [1.733, 6.627, 17.297], [-2.803, 4.867, 17.463], [-3.827, 12.192, 17.251], [-0.015, 2.098, 17.292], [-1.753, 5.923, 19.477], [-2.105, 8.354, 19.488], [1.038, 3.139, 19.262], [0.681, 5.572, 19.374], [-4.554, 8.715, 19.398], [-4.887, 11.155, 19.313], [0.335, 8.014, 19.503], [-4.184, 6.276, 19.444], [3.102, 5.229, 19.278], [-1.398, 3.488, 19.377], [-2.454, 10.803, 19.412], [-6.991, 9.053, 19.335], [-0.364, 4.534, 21.448], [-0.702, 6.97, 21.482], [-5.904, 10.107, 21.332], [2.063, 4.185, 21.315], [-3.152, 7.301, 21.506], [-3.495, 9.728, 21.394], [1.724, 6.629, 21.47], [-2.783, 4.88, 21.486], [-3.864, 12.151, 21.395], [-0.008, 2.081, 21.299], [-1.046, 9.422, 21.47], [-5.583, 7.678, 21.404]]}}, {"contact_face": "(100)", "contact_strains_percent": [2.6, 2.6], "area_angstrom2": 87.1, "formula": "Ga40In40Ni44P47", "electron_barrier_eV": 0.53, "hole_barrier_eV": 0.8, "interface_energy_J_per_m2": 0.96, "k_mesh": [4, 4, 1], "largest_force_eV_per_angstrom": 0.054, "relaxation_settled": true, "thickest_mixed_layer_angstrom": 0.0, "contact_atoms": 84, "contact_atoms_over_3.6_angstrom_from_the_semiconductors": 51, "structure_from_the_learned_potential": {"lattice_angstrom": [[4.174, 8.349, 0.0], [-8.349, 4.174, 0.0], [-0.293, 2.928, 37.472]], "species": ["Ni", "Ni", "Ni", "Ni", "Ni", "Ni", "Ni", "Ni", "Ni", "Ni", "Ga", "Ga", "Ga", "Ga", "Ga", "Ga", "Ga", "Ga", "Ga", "Ga", "Ni", "Ni", "Ni", "Ni", "Ni", "Ni", "Ni", "P", "P", "P", "P", "P", "P", "In", "In", "In", "In", "In", "P", "P", "P", "P", "P", "In", "In", "In", "In", "In", "P", "P", "P", "P", "P", "In", "In", "In", "In", "In", "P", "P", "P", "P", "P", "In", "In", "In", "In", "In", "P", "P", "P", "P", "P", "In", "In", "In", "In", "In", "P", "P", "P", "P", "P", "In", "In", "In", "In", "In", "P", "P", "P", "P", "P", "In", "In", "In", "In", "In", "P", "P", "P", "P", "P", "In", "In", "In", "In", "In", "P", "P", "P", "P", "P", "P", "Ni", "Ni", "Ni", "Ni", "Ni", "Ni", "Ni", "Ga", "Ga", "Ga", "Ga", "Ga", "Ga", "Ga", "Ga", "Ga", "Ga", "Ni", "Ni", "Ni", "Ni", "Ni", "Ni", "Ni", "Ni", "Ni", "Ni", "Ga", "Ga", "Ga", "Ga", "Ga", "Ga", "Ga", "Ga", "Ga", "Ga", "Ni", "Ni", "Ni", "Ni", "Ni", "Ni", "Ni", "Ni", "Ni", "Ni", "Ga", "Ga", "Ga", "Ga", "Ga", "Ga", "Ga", "Ga", "Ga", "Ga"], "cartesian_positions_angstrom": [[-4.009, 10.016, -16.069], [-0.975, 9.682, -16.033], [-1.336, 6.655, -16.058], [1.438, 6.3, -16.032], [-4.414, 7.06, -16.035], [-4.722, 4.227, -15.943], [-7.759, 4.655, -15.877], [-1.822, 3.685, -15.865], [1.005, 3.338, -15.866], [1.937, 9.252, -15.823], [-2.663, 8.322, -14.842], [3.031, 7.432, -14.575], [-2.199, 11.378, -14.563], [-0.2, 5.124, -14.567], [-2.968, 5.422, -14.577], [0.306, 7.946, -14.513], [-3.505, 2.523, -14.459], [-5.709, 8.778, -14.455], [-0.622, 2.094, -14.372], [-6.141, 5.885, -14.379], [-3.852, 9.998, -13.51], [-1.08, 9.519, -13.41], [-4.222, 7.07, -13.396], [-1.369, 6.854, -13.23], [-4.636, 4.333, -13.193], [-7.932, 4.291, -13.14], [0.816, 3.646, -13.084], [-2.756, 8.435, -12.352], [0.046, 5.542, -12.058], [0.011, 1.929, -11.908], [-4.27, 2.508, -11.922], [-4.117, 11.071, -11.66], [-4.261, 5.804, -11.638], [2.013, 6.296, -10.508], [-2.14, 2.107, -10.473], [-2.009, 6.073, -10.402], [-6.336, 6.257, -10.255], [-2.048, 10.55, -10.213], [1.994, 8.367, -8.944], [-2.035, 8.286, -8.947], [2.106, 4.244, -8.912], [-2.05, 4.078, -8.809], [-6.277, 4.236, -8.684], [-0.025, 8.346, -7.388], [-4.135, 4.189, -7.324], [-4.133, 8.348, -7.449], [-0.106, -0.006, -7.388], [0.047, 4.167, -7.377], [-4.174, 2.073, -5.894], [-4.162, 6.298, -5.902], [-4.183, 10.418, -5.927], [-0.004, 2.079, -5.902], [0.005, 6.258, -5.906], [2.087, 6.262, -4.428], [-2.087, 2.087, -4.428], [-2.087, 6.262, -4.428], [-2.087, 10.436, -4.428], [-6.262, 6.262, -4.428], [2.087, 8.349, -2.952], [-2.087, 4.174, -2.952], [-2.087, 8.349, -2.952], [-6.262, 4.174, -2.952], [2.087, 4.174, -2.952], [-4.174, 8.349, -1.476], [0.0, 0.0, -1.476], [0.0, 4.174, -1.476], [0.0, 8.349, -1.476], [-4.174, 4.174, -1.476], [-4.174, 10.436, 0.0], [0.0, 2.087, 0.0], [0.0, 6.262, 0.0], [-4.174, 2.087, 0.0], [-4.174, 6.262, 0.0], [-2.087, 6.262, 1.476], [-2.087, 10.436, 1.476], [-6.262, 6.262, 1.476], [2.087, 6.262, 1.476], [-2.087, 2.087, 1.476], [-2.087, 8.349, 2.952], [-6.262, 4.174, 2.952], [2.087, 4.174, 2.952], [2.087, 8.349, 2.952], [-2.087, 4.174, 2.952], [0.0, 4.174, 4.428], [0.0, 8.349, 4.428], [-4.174, 4.174, 4.428], [-4.174, 8.349, 4.428], [0.0, 0.0, 4.428], [0.011, 6.248, 5.91], [-4.176, 2.088, 5.887], [-4.18, 6.269, 5.904], [-4.202, 10.437, 5.918], [0.021, 2.088, 5.91], [-6.248, 6.306, 7.41], [2.071, 6.236, 7.431], [-2.088, 2.051, 7.353], [-2.087, 6.226, 7.369], [-2.092, 10.488, 7.356], [-2.083, 8.369, 8.746], [-2.148, 4.116, 8.832], [2.132, 8.346, 8.862], [-6.175, 4.22, 8.868], [2.016, 4.165, 8.984], [-0.02, 8.347, 10.267], [-4.13, 8.302, 10.298], [-8.253, 4.211, 10.353], [-0.151, 4.087, 10.432], [-4.148, 4.109, 10.458], [-3.543, 10.384, 11.673], [-0.542, 6.288, 11.696], [-3.862, 6.262, 11.838], [-0.514, 1.977, 11.962], [-0.096, 10.349, 11.997], [2.23, 7.134, 12.291], [1.814, 9.33, 12.687], [-1.986, 9.889, 13.17], [-2.114, 6.602, 13.204], [0.48, 3.26, 13.388], [-4.637, 10.099, 13.491], [-5.014, 7.065, 13.478], [0.639, 6.173, 13.483], [-4.206, 2.515, 14.396], [-0.54, 8.033, 14.494], [-6.699, 5.783, 14.56], [-1.283, 2.071, 14.546], [-3.805, 5.367, 14.544], [-0.988, 4.859, 14.571], [-3.339, 8.371, 14.592], [-3.031, 11.423, 14.648], [2.426, 7.656, 14.645], [2.047, 4.58, 14.648], [-2.67, 3.69, 15.888], [-5.454, 4.177, 15.958], [1.146, 9.27, 15.937], [-1.663, 9.705, 15.935], [-2.145, 6.655, 15.961], [-0.041, 0.485, 16.075], [0.341, 3.266, 16.043], [0.745, 6.302, 16.037], [-4.686, 10.076, 16.087], [-5.032, 7.106, 16.084], [2.411, 7.566, 17.394], [1.999, 4.596, 17.374], [-6.71, 5.859, 17.405], [-2.965, 11.292, 17.393], [-0.487, 7.968, 17.325], [-0.921, 4.988, 17.321], [-1.355, 2.113, 17.388], [-3.356, 8.386, 17.344], [-3.807, 5.432, 17.365], [-4.244, 2.537, 17.389], [0.743, 6.26, 18.723], [0.33, 3.376, 18.759], [-0.078, 0.449, 18.776], [-4.688, 10.01, 18.752], [-2.132, 6.673, 18.71], [-2.561, 3.805, 18.745], [1.168, 9.212, 18.76], [-5.057, 7.14, 18.769], [-5.472, 4.226, 18.782], [-1.701, 9.595, 18.74], [2.386, 7.5, 20.15], [1.971, 4.6, 20.179], [-6.757, 5.913, 20.164], [-2.978, 11.273, 20.074], [-0.478, 7.886, 20.107], [-0.898, 5.027, 20.147], [-1.33, 2.15, 20.14], [-3.359, 8.347, 20.125], [-3.78, 5.477, 20.143], [-4.204, 2.581, 20.131]]}, "structure_relaxed_in_r2scan": {"lattice_angstrom": [[4.174, 8.349, 0.0], [-8.349, 4.174, 0.0], [-0.294, 2.93, 37.478]], "species": ["Ni", "Ni", "Ni", "Ni", "Ni", "Ni", "Ni", "Ni", "Ni", "Ni", "Ga", "Ga", "Ga", "Ga", "Ga", "Ga", "Ga", "Ga", "Ga", "Ga", "Ni", "Ni", "Ni", "Ni", "Ni", "Ni", "Ni", "P", "P", "P", "P", "P", "P", "In", "In", "In", "In", "In", "P", "P", "P", "P", "P", "In", "In", "In", "In", "In", "P", "P", "P", "P", "P", "In", "In", "In", "In", "In", "P", "P", "P", "P", "P", "In", "In", "In", "In", "In", "P", "P", "P", "P", "P", "In", "In", "In", "In", "In", "P", "P", "P", "P", "P", "In", "In", "In", "In", "In", "P", "P", "P", "P", "P", "In", "In", "In", "In", "In", "P", "P", "P", "P", "P", "In", "In", "In", "In", "In", "P", "P", "P", "P", "P", "P", "Ni", "Ni", "Ni", "Ni", "Ni", "Ni", "Ni", "Ga", "Ga", "Ga", "Ga", "Ga", "Ga", "Ga", "Ga", "Ga", "Ga", "Ni", "Ni", "Ni", "Ni", "Ni", "Ni", "Ni", "Ni", "Ni", "Ni", "Ga", "Ga", "Ga", "Ga", "Ga", "Ga", "Ga", "Ga", "Ga", "Ga", "Ni", "Ni", "Ni", "Ni", "Ni", "Ni", "Ni", "Ni", "Ni", "Ni", "Ga", "Ga", "Ga", "Ga", "Ga", "Ga", "Ga", "Ga", "Ga", "Ga"], "cartesian_positions_angstrom": [[-3.997, 10.022, -16.102], [-0.977, 9.67, -16.057], [-1.337, 6.696, -16.084], [1.426, 6.264, -16.037], [-4.395, 7.05, -16.052], [-4.702, 4.225, -15.945], [-7.781, 4.627, -15.843], [-1.827, 3.656, -15.849], [1.003, 3.38, -15.828], [1.943, 9.271, -15.815], [-2.661, 8.335, -14.829], [2.999, 7.417, -14.587], [-2.174, 11.392, -14.538], [-0.23, 5.14, -14.566], [-2.945, 5.419, -14.593], [0.313, 7.949, -14.508], [-3.498, 2.513, -14.435], [-5.711, 8.765, -14.438], [-0.626, 2.094, -14.365], [-6.164, 5.887, -14.367], [-3.853, 10.016, -13.542], [-1.077, 9.524, -13.393], [-4.218, 7.037, -13.421], [-1.368, 6.849, -13.212], [-4.592, 4.376, -13.182], [-7.989, 4.271, -13.13], [0.767, 3.653, -13.067], [-2.794, 8.432, -12.348], [0.036, 5.551, -12.055], [0.015, 1.918, -11.902], [-4.236, 2.535, -11.942], [-4.144, 11.044, -11.671], [-4.262, 5.837, -11.622], [1.992, 6.309, -10.492], [-2.127, 2.121, -10.461], [-2.004, 6.098, -10.397], [-6.343, 6.253, -10.236], [-2.043, 10.54, -10.244], [1.998, 8.376, -8.944], [-2.029, 8.294, -8.944], [2.104, 4.25, -8.915], [-2.047, 4.098, -8.813], [-6.275, 4.216, -8.698], [-0.019, 8.35, -7.378], [-4.134, 4.19, -7.324], [-4.132, 8.35, -7.449], [-0.1, -0.011, -7.388], [0.049, 4.169, -7.372], [-4.175, 2.08, -5.89], [-4.164, 6.3, -5.903], [-4.184, 10.417, -5.923], [-0.003, 2.077, -5.903], [0.005, 6.261, -5.901], [2.087, 6.262, -4.428], [-2.087, 2.087, -4.428], [-2.087, 6.262, -4.428], [-2.087, 10.436, -4.428], [-6.262, 6.262, -4.428], [2.087, 8.349, -2.952], [-2.087, 4.174, -2.952], [-2.087, 8.349, -2.952], [-6.262, 4.174, -2.952], [2.087, 4.174, -2.952], [-4.174, 8.349, -1.476], [0.0, 0.0, -1.476], [0.0, 4.174, -1.476], [0.0, 8.349, -1.476], [-4.174, 4.174, -1.476], [-4.174, 10.436, 0.0], [0.0, 2.087, 0.0], [0.0, 6.262, 0.0], [-4.174, 2.087, 0.0], [-4.174, 6.262, 0.0], [-2.087, 6.262, 1.476], [-2.087, 10.436, 1.476], [-6.262, 6.262, 1.476], [2.087, 6.262, 1.476], [-2.087, 2.087, 1.476], [-2.087, 8.349, 2.952], [-6.262, 4.174, 2.952], [2.087, 4.174, 2.952], [2.087, 8.349, 2.952], [-2.087, 4.174, 2.952], [0.0, 4.174, 4.428], [0.0, 8.349, 4.428], [-4.174, 4.174, 4.428], [-4.174, 8.349, 4.428], [0.0, 0.0, 4.428], [0.012, 6.247, 5.91], [-4.181, 2.089, 5.888], [-4.18, 6.267, 5.906], [-4.207, 10.437, 5.917], [0.025, 2.089, 5.907], [-6.246, 6.31, 7.414], [2.068, 6.227, 7.438], [-2.086, 2.051, 7.343], [-2.083, 6.212, 7.369], [-2.099, 10.489, 7.356], [-2.082, 8.36, 8.74], [-2.132, 4.104, 8.848], [2.134, 8.348, 8.856], [-6.185, 4.223, 8.877], [2.015, 4.161, 9.007], [-0.016, 8.346, 10.253], [-4.113, 8.296, 10.299], [-8.264, 4.203, 10.352], [-0.149, 4.04, 10.471], [-4.144, 4.092, 10.452], [-3.506, 10.385, 11.666], [-0.565, 6.274, 11.666], [-3.849, 6.249, 11.838], [-0.571, 1.92, 12.009], [-0.112, 10.333, 11.985], [2.23, 7.141, 12.303], [1.732, 9.315, 12.829], [-1.976, 9.928, 13.181], [-2.1, 6.568, 13.191], [0.466, 3.266, 13.35], [-4.599, 10.14, 13.484], [-5.009, 7.026, 13.486], [0.586, 6.229, 13.472], [-4.167, 2.512, 14.392], [-0.555, 8.068, 14.49], [-6.725, 5.773, 14.551], [-1.269, 2.078, 14.571], [-3.795, 5.334, 14.531], [-0.992, 4.856, 14.57], [-3.322, 8.371, 14.564], [-3.016, 11.456, 14.655], [2.42, 7.637, 14.659], [2.045, 4.608, 14.599], [-2.659, 3.699, 15.904], [-5.423, 4.179, 15.97], [1.159, 9.271, 15.954], [-1.671, 9.741, 15.938], [-2.16, 6.64, 15.951], [-0.061, 0.483, 16.089], [0.348, 3.277, 16.024], [0.732, 6.302, 16.015], [-4.676, 10.071, 16.075], [-5.045, 7.129, 16.065], [2.399, 7.549, 17.385], [1.984, 4.606, 17.359], [-6.719, 5.879, 17.398], [-2.976, 11.289, 17.394], [-0.498, 7.961, 17.311], [-0.91, 4.991, 17.329], [-1.349, 2.14, 17.394], [-3.348, 8.377, 17.337], [-3.804, 5.465, 17.365], [-4.222, 2.538, 17.388], [0.749, 6.261, 18.733], [0.341, 3.384, 18.783], [-0.089, 0.445, 18.749], [-4.716, 9.991, 18.748], [-2.119, 6.663, 18.73], [-2.565, 3.836, 18.76], [1.173, 9.199, 18.744], [-5.074, 7.172, 18.78], [-5.46, 4.238, 18.743], [-1.679, 9.595, 18.719], [2.393, 7.49, 20.159], [1.946, 4.606, 20.218], [-6.754, 5.914, 20.168], [-2.979, 11.28, 20.057], [-0.49, 7.888, 20.115], [-0.882, 5.028, 20.174], [-1.342, 2.15, 20.142], [-3.344, 8.354, 20.117], [-3.79, 5.486, 20.148], [-4.193, 2.579, 20.127]]}}], "notes_on_the_results": {"notes": ["in cells 1, 3 and 4 the two interfaces together are rich in the semiconductor's anions, as the search could choose among a face's endings and add atoms; a real contact with fewer to draw on could have another barrier", "the search could add or remove atoms at the chemical potentials given, as if from a reservoir, and the interface energy includes what that gained; had the two crystals been their only source, with pure elements left over, the same cells would give 1.03 J/m², or less if those elements reacted in turn"]}, "run_times": ["structure search with the learned potential PET-MAD, 5 runs (135 to 171 atoms): 544 to 1,043 s each on 16 vCPUs (AMD EPYC, Intel Xeon).", "r²SCAN relaxation in our DFT code, 4 runs (135 to 171 atoms): 141 to 284 s each on 16 vCPUs (AMD EPYC, Intel Xeon).", "r²SCAN single point in our DFT code (135 atoms): 1,043 s on 16 vCPUs (AMD EPYC).", "r²SCAN single point in our DFT code, 2 runs (159 to 171 atoms): 217 to 249 s each on 60 vCPUs (AMD EPYC).", "r²SCAN single point in our DFT code (149 atoms): 139 s on 16 vCPUs (AMD EPYC)."]}